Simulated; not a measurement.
{"formula": "C3N", "space_group": "Cmmm", "property": "plasma frequency and Fermi velocity", "method": {"name": "r²SCAN+rVV10", "program": "The DFT code and BoltzTraP2 26.3.1", "known_error": "In our tests on 28 metals, its plasma frequencies missed the measured ones by 13% in the median and were mostly too high, most of all in the magnets Fe and FeSn, at 1.7 and 2.6 times the measured."}, "caution": "Some of these results are doubtful; see the notes after them.", "structure": {"cell": {"a": 4.252, "b": 7.363, "c": 6.331}, "sites": [["C", "4g", 0.1667, 0, 0], ["C", "8p", 0.1667, 0.3334, 0], ["N", "4j", 0, 0.4256, 0.5]], "relaxed_in": "r²SCAN+rVV10", "starting_structure": "a calculated one from the Open Quantum Materials Database"}, "values": {"plasma_frequency_eV": null, "rms_fermi_velocity_1e5_m_per_s": null, "resistivity_times_mean_free_path_1e-16_ohm_m2": null}, "ground_state": {"method": "r²SCAN+rVV10", "program": "dft", "energy_above_hull_meV_per_atom": 18, "magnetic_order": "none"}, "notes_on_the_results": {"notes": ["The sums over the Fermi surface are at 300 K, without spin–orbit coupling. The plasma frequency is Drude's, unscreened. All electrons are taken to have one mean free path λ, which isn't calculated. Correlations that make electrons heavier are left out. The figures below failed a check, so they are only a guide, and aren't given as values.", "The plasma frequency is 0.57 eV along b, 0.57 along a and 0.03 along c, with a root mean square of 0.47. The root-mean-square velocity is 7.71 × 10⁵ m/s. On their own k-mesh, these sums have 0.002 states per eV and atom at the Fermi level.", "The resistivity times λ is 1200 × 10⁻¹⁶ Ω m² along b, 1300 along a and over 100000 along c, with a harmonic mean of 1900. A product of over 999 isn't given as a value, since it is only rough, and the k-mesh's noise can make it far too low.", "With under 0.02 states per eV and atom at the Fermi level the sums are unsure, since the k-meshes may miss or misjudge such small pockets of carriers. The valence and conduction bands overlap by next to nothing, if at all, so the number of carriers depends strongly on the temperature.", "A plasma frequency under 0.2 eV may be mostly the k-mesh's noise.", "A check of the slopes at some points suggests that the interpolation makes the plasma frequency about 6% too low.", "The remaining notes are on the crystal's structure and ground state.", "The ground state's bands, in r²SCAN+rVV10, touch or overlap only slightly, and that functional can close a real gap."]}, "run_times": {"this_property": ["r²SCAN+rVV10 single point with band energies, 17 runs (8 atoms, 500 k-points): from 4 s (bands at 365 k-points) to 18 s (bands at 2,654 k-points) on 16 vCPUs, summing to 2.7 min.", "BoltzTraP2, band interpolation and Boltzmann transport, 4 runs (8 atoms, 4 bands): from 8 s (365 irreducible k-points) to 65 s (2,456 irreducible k-points) on 4 vCPUs (AMD EPYC), summing to 92 s.", "BoltzTraP2, band interpolation and Boltzmann transport, 2 runs (8 atoms, 4 bands): 1.8 min (6,215 irreducible k-points) and 12 min (13,269 irreducible k-points) on 32 vCPUs.", "Together these used 8.0 vCPU-hours."]}}